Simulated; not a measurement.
{"step": "SiH2Cl* → SiH2* + Cl*", "face": "IrSi(011)", "about": "Part of a network of reactions for the thermal atomic layer deposition of IrSi on itself. The slab was cut from the crystal at rev-vdW-DF2's lattice (a = 5.556, b = 3.295, c = 6.265 Å), and is 7.4 Å thick, with its lowest 50% of atoms held and Si outermost. In rev-vdW-DF2 it had the lowest surface energy, by only 1 to 3%, of 38 endings of 9 low-index faces that aren't polar, each in its smallest cell, at chemical potentials midway between those of the film's equilibria with its two neighbouring solids. In rev-vdW-DF2's tests of this slab with Cl, CO and an adatom, a finer k-mesh than the energies' moved an energy of adsorption by up to 0.03 eV (1.6%), and more held layers by 0.07 eV (4.1%), where the percentages are of those energies' mean size.", "method": "Plane-wave PAW DFT in our DFT code. rev-vdW-DF2 made the structures and vibrations, from starts that learned potentials proposed, and r²SCAN+rVV10, optB88-vdW and RPBE are single points on those structures. optB88-vdW is close kin to rev-vdW-DF2, so their agreement shows little, and RPBE has no dispersion, so it binds large fragments too weakly. A star marks what is adsorbed. Each fragment is alone in its cell on a clean face, where a film that grows is crowded and rough. Energies are electronic, with no zero-point energy unless they say so. The slab is Ir48Si48, with its lowest 48 atoms held, in a cell of 1.57 nm² by 22.5 Å, with a dipole correction. Its k-mesh is 2×2 shifted for structures and 2×2 shifted for energies, which are extrapolated from a Gaussian smearing of 0.2 eV. Each energy had a search for lower electronic states. rev-vdW-DF2's also tested for a magnet, and the other methods have spin only where it found one. Wavenumbers are with the slab held still, so by the reduced mass the stretch of a bond to one of its atoms is too low, by up to about half where that atom is much the lighter. Reactants and products are each at their lowest found, and apart, from runs that aren't among those timed here. Atoms count as bonded within 1.22 times the sum of their covalent radii plus 0.1 Å, and hollows of different stacking aren't told apart.", "search": "The learned potential PET-MAD began 18 scans and 40 guesses with the bonds half made, and refined the lowest, which it also tried at 24 other places. Another learned potential climbed from 32 copies of the lowest tops. DFT tried 2 of the lowest paths, and a lower one may exist. Moves between sites and conformers are taken to be faster than the step. One calculator jumped between all these structures, which is the likely cause of any warning on its trajectory's energy.", "known_errors": ["Against 15 barriers of small molecules on Ru, Rh, Ir and NiAl, derived from measurements (three are those of functionals that match molecular beams, one of them RPBE), the mean absolute error was 0.41 eV (46% of the mean size) in rev-vdW-DF2, 0.50 (55%) in r²SCAN+rVV10, 0.35 (39%) in optB88-vdW and 0.16 (18%) in RPBE. On average rev-vdW-DF2 put the 7 from the gas 0.56 eV (77%) too low, the 5 splittings on the surface 0.29 eV (31%) too low and the 3 recombinations 0.28 eV (22%) too high. In rev-vdW-DF2, 29 differences between them of over 0.2 eV (0.87 on average) were 58% off, and 86% had the right sign. So rev-vdW-DF2 missed our pass mark (0.2 eV and 25%, with differences under 50% off and 85% right in sign). RPBE met it. Trends between faces are barely tested. No measured case had a halogen, a precursor or a large ligand, or was on Mo or a silicide.", "A random 162 steps were searched again on PET-MAD alone, about three times as hard and from another seed. In rev-vdW-DF2 its top was over 0.1 eV lower (about 14% of a typical barrier) in 24, and that much higher in 11. Only 10 of the lower ones were converged saddles that lead to the products, and those were at most 0.5 eV lower.", "As a test of the program alone, VASP made r²SCAN+rVV10 single points on the same structures for 1099 steps of smaller fragments without spin. Its barriers differed from our DFT code's by a mean 0.004 eV (0.6% of their mean size), and by at most 0.03."], "outcome": "The top is a saddle that was converged on DFT's forces, with a negative curvature along its mode. DFT relaxations from its two sides gave the structures before and after it. Those could stop at 0.05 eV/Å, so either may be a shelf and no true minimum.", "top_above_the_reactants_eV": {"rev-vdW-DF2": 0.13, "r²SCAN+rVV10": 0.12, "optB88-vdW": 0.11, "RPBE": 0.16, "range": "0.05 eV, 38% of their mean size (0.02 eV without RPBE)"}, "reaction_energy_eV": {"rev-vdW-DF2": -0.28, "r²SCAN+rVV10": -0.37, "optB88-vdW": -0.31, "RPBE": -0.33, "range": "0.09 eV, 28% of their mean size (0.09 eV without RPBE)", "signs": "agree"}, "rates": {"about": "By transition-state theory, at kT/h over the highest in free energy of the top and the two sides, with no tunnelling, diffusion or count of equivalent paths. Where two fragments meet, a constant is per site, and is to be multiplied by both coverages. The adsorbate's atoms vibrate harmonically on a rigid slab, with imaginary modes and those under 50 cm⁻¹ raised to that, which understates the entropy of what is loosely bound.", "°C": [200, 300, 400], "forward": {"rev-vdW-DF2_zero_point_change_to_the_top_eV": -0.01, "rev-vdW-DF2_prefactor_over_the_top_at_300_°C_per_s": "5.1e+12", "log10_rate_constant_per_s": {"rev-vdW-DF2": [11.4, 11.7, 11.9], "r²SCAN+rVV10": [11.4, 11.7, 11.9], "optB88-vdW": [11.6, 11.8, 12.0], "RPBE": [11.0, 11.4, 11.6], "range": [0.6, 0.4, 0.4], "range_without_RPBE": [0.2, 0.1, 0.1]}}, "backward": {"rev-vdW-DF2_zero_point_change_to_the_top_eV": -0.02, "rev-vdW-DF2_prefactor_over_the_top_at_300_°C_per_s": "2.0e+12", "log10_rate_constant_per_s": {"rev-vdW-DF2": [8.1, 8.9, 9.4], "r²SCAN+rVV10": [7.2, 8.1, 8.7], "optB88-vdW": [8.1, 8.8, 9.4], "RPBE": [7.3, 8.2, 8.8], "range": [0.9, 0.8, 0.7], "range_without_RPBE": [0.9, 0.8, 0.7]}}}, "in_rev-vdW-DF2": {"apart": {"SiH2Cl*": "Si to 2 Ir; H to 1 Ir; Cl to 1 Si", "Cl*": "Cl to 1 Si", "SiH2*": "Si to 2 Ir"}, "along_the_path": {"before": {"eV_against_the_top_on_the_structures_mesh": -0.12, "parting_Si1–Cl4_Å": 2.22, "bonded": "Si to 2 Ir; H to 1 Ir; Cl to 1 Si"}, "top": {"eV_against_the_top_on_the_structures_mesh": 0.0, "parting_Si1–Cl4_Å": 2.42, "bonded": "Si to 2 Ir; Cl to 1 Si"}, "after": {"eV_against_the_top_on_the_structures_mesh": -0.38, "parting_Si1–Cl4_Å": 3.6, "bonded": "Si to 2 Ir; Cl to 1 Si"}}, "at_the_top": {"bonds_to_the_slab_Å": {"Si1–Ir(s)": [2.32, 2.58], "Cl4–Si(s)": [2.28]}, "own_bonds_Å": {"Si1–H2": 1.51, "Si1–H3": 1.49, "Si1–Cl4": 2.42}, "bader_charge_e": 0.19, "bader_charges_e": {"Si1": 2.1, "H2": -0.59, "H3": -0.63, "Cl4": -0.69}, "work_function_eV": {"clean": 4.95, "with_it": 4.85}, "d_band_centre_of_the_bonded_atoms_when_clean_eV": -2.11, "largest_move_of_a_slab_atom_Å": 0.14, "wavenumbers_cm-1": "56i 88 131 171 251 288 419 570 662 872 2001 2153", "structure_Å": "Si1 0.00 0.00 1.37; H2 -1.44 -0.22 1.79; H3 0.63 0.89 2.39; Cl4 0.53 -2.15 2.34; Ir(s) 0.93 -0.34 -0.73; Ir(s) -1.65 0.71 -0.48; Si(s) 0.72 -2.63 0.11"}}, "run_times": ["a search for a fragment's poses with the learned potential PET-MAD (100 atoms): 178 s on 16 vCPUs (AMD EPYC).", "a search for a step's saddles with the learned potential PET-MAD (100 atoms): 945 s on 16 vCPUs (AMD EPYC).", "rev-vdW-DF2 search for a saddle and its ends in our DFT code, with the learned potential PET-MAD choosing the steps, 2 runs (100 atoms): 491 to 514 s each on 16 vCPUs (Intel Xeon).", "rev-vdW-DF2 relaxation of a slab in our DFT code (96 atoms): 55 s on 16 vCPUs (AMD EPYC).", "rev-vdW-DF2 single point on a slab in our DFT code, with a search for lower electronic states, 3 runs (96 to 100 atoms): 24 to 241 s each on 16 vCPUs (AMD EPYC).", "r²SCAN+rVV10 single point on a slab in our DFT code, with a search for lower electronic states, 2 runs (96 to 100 atoms): 126 to 184 s each on 16 vCPUs (AMD EPYC, Intel Xeon).", "optB88-vdW single point on a slab in our DFT code, with a search for lower electronic states, 2 runs (96 to 100 atoms): 24 to 36 s each on 16 vCPUs (AMD EPYC).", "RPBE single point on a slab in our DFT code, with a search for lower electronic states, 2 runs (96 to 100 atoms): 22 to 26 s each on 16 vCPUs (AMD EPYC).", "searches for saddles and their ends with a learned potential, and not DFT (100 atoms): 25 s on one shared H100.", "rev-vdW-DF2 force constants of an adsorbate by finite differences in our DFT code (100 atoms): 341 s on 16 vCPUs (AMD EPYC)."]}